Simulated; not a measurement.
{"formula": "Fe3Ni2Pt4", "space_group": "C2/m", "property": "Bader charges", "method": {"name": "r²SCAN, with Bader's analysis of the density", "program": "our DFT code", "known_error": "In our tests on over 100 crystals, our DFT code's and VASP's mean charges of an element differed by 0.01 e in the median, and by about 0.3 e at most, in perchlorates, where our DFT code's match a calculation with all the electrons."}, "notes": ["Sites are numbered by element in the order of the structure's list, and are given only where an element's atoms differ by 0.05 e or more.", "A Bader charge is not an oxidation state: in a salt it's usually smaller, and in an alloy it also counts how the atoms share the space.", "Our own script averages the atoms' charges, and gives any maximum of the density on a bond between two like atoms of a non-metal or metalloid to those atoms.", "Electrons between the atoms, as in an electride, count as an atom's unless the density has a maximum there.", "The values leave out spin–orbit coupling.", "The remaining notes are on the crystal's structure and ground state.", "r²SCAN puts the magnetic metals Cr, Fe and Co too low in energy beside many of their compounds, so one that has been made can seem unstable, most of all where that element is among its competing phases.", "r²SCAN can give a metal moments that are too large, or that the real one lacks, and can choose the wrong order."], "structure": {"cell": {"a": 8.291, "b": 3.833, "c": 7.949, "beta": 107.3}, "sites": [["Fe", "2a", 0, 0, 0], ["Fe", "4i", 0.3357, 0, 0.4399], ["Ni", "4i", 0.3222, 0, 0.7665], ["Pt", "4i", 0.0137, 0, 0.3349], ["Pt", "4i", 0.3352, 0, 0.1108]], "relaxed_in": "r²SCAN", "starting_structure": "a calculated one from the Alexandria database"}, "values": {"mean_charges_e": {"Fe": 0.78, "Ni": 0.22, "Pt": -0.69}, "charges_of_unlike_sites_e": {"Fe1": 0.9, "Fe2": 0.72, "Pt1": -0.78, "Pt2": -0.61}, "mean_basin_volumes_Å3": {"Fe": 10.0, "Ni": 10.7, "Pt": 17.3}}, "ground_state": {"method": "r²SCAN", "program": "our DFT code", "energy_above_hull_meV_per_atom": 34, "magnetic_order": "ferromagnetic"}, "run_times": {"this_property": ["Our DFT code, r²SCAN single point with Bader charges (9 atoms, 768 k-points, spin-polarised): 76 s on 16 vCPUs (AMD EPYC)."]}}